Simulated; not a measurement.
{"subject": "Diffusion of Ru along the Σ3 (110) twist boundary of Mo (bcc)", "series": ["Solutes and the host's own atoms diffusing along the Σ3 (110) twist boundary of Mo (bcc), in which the moving element changes", "Diffusion of Ru along grain boundaries of Mo (bcc), in which the boundary changes", "Diffusion of Ru along the Σ3 (110) twist boundary of metals, in which the host changes"], "method": "Plane-wave PAW r²SCAN, at a cutoff of 450 eV, with no spin–orbit coupling, zero-point energy, tunnelling or entropy. The periodic cell has 156 sites and one defect, 9.5 Å from its images. Its size is fixed, as are the atoms at its second boundary, 15.6 Å away on one side and 13.5 Å on the other side. The perfect crystal's cell has 128 sites, and meshes that are about as dense. A learned potential proposed the defect's forms and the hops between them, some of several atoms at once, within about 4.5 Å of the boundary. An optimiser of ours then relaxed on r²SCAN's forces the forms that might be lowest, and the forms and saddles of the lowest routes, aiming at 0.03 eV/Å, on 4 k-points and with a Gaussian smearing of 0.25 eV. Those runs had no spin. Hops in which atoms pass from site to site in a ring round the cell were left out. Each relaxed hop was traced from end to end, in steps that move no atom by more than about 1 Å, so a short one may have no points but its ends and its top. No frequencies were calculated. Each energy is a single point on 23 k-points, with a search for lower electronic states, extrapolated from a smearing of 0.15 eV. There the program solves a few k-points and interpolates to the rest, and the search's trials take a coarser mesh. The other methods are such single points on r²SCAN's deciding structures, on 23 k-points, scaled to their own volume of Mo: PBEsol (360 eV, lengths × 0.9932) and RPBE (360 eV, lengths × 1.008). Lengths, charges and moments are r²SCAN's. A route is a chain of hops that carries Ru on without end, at least partly along the named direction, and its migration barrier is its highest point over that defect's lowest form. A guest and its vacancy or extra atom travel together, within about half the cell's width, so routes on which they part are left out. Each activation energy counts from the lowest state in its own cell, so where the boundary binds the mover it can have a higher one than the crystal and still carry more. An activation energy adds the cost of forming that defect from the lowest state of Ru in the same cell, with the host's atoms taken from or given to the perfect crystal.", "known_errors": "In random cases without a gap, a second search, twice as hard and on another potential, changed the easiest direction's value by 0.03 eV on average (2% of the mean value), and by over 0.1 eV in 4 of 32, and the other direction's by 0.02 eV on average (1% of the mean value), and by over 0.1 eV in 3 of 32. In tests, mostly of metals' grain boundaries, a new search in a cell of about twice the area changed the easiest direction's value by 0.15 eV on average (8% of the mean value), and by over 0.1 eV in 7 of 12, and the other direction's by 0.13 eV on average (6% of the mean value), and by over 0.1 eV in 3 of 11. One ordered boundary or interface at 0 K isn't a real one, which is more disordered and has many routes.", "lab_check": "This sort missed its lab check, of activation energies in metals. Differences between guests in one metal were off by 0.41 eV, or 148% of their measured size. Differences between metals' self-diffusion were off by 0.50 eV, or 54% of their measured size. Most guests' measurements are of the triple product, which includes segregation, and were compared with the route's top over the guest in the perfect crystal. The median of three of our higher-energy boundaries stood for a polycrystal. Each was taken in its easiest direction, though a real polycrystal needs the harder ones too.", "clean_boundary": {"method": "r²SCAN", "crystal": "bcc", "sigma": 3, "disorientation_deg": 60.0, "energy_J_m2": 0.673, "excess_volume_A": 0.07, "work_of_separation_J_m2": 5.39, "roomiest_hole_radius_A": 1.93, "roomiest_hole_radius_in_the_bulk_A": 1.76, "repeat_in_coincidence_cells": 1, "found_by": "A search of 2,604 trials on interatomic potentials, ranked by the learned PET-MAD, varied the grains' slide, the boundary's number of atoms and its repeat, at the crystal's composition. r²SCAN relaxed the lowest candidates, and this is the lowest of those that ended soundly, or the simplest that ties with it."}, "in_the_perfect_crystal": [{"defect": "Ru on a site", "searched": {"PET-MAD": {"starts": 5, "forms": 1}, "r²SCAN": {"forms": 1}}, "forms": [{"form": "A", "Ru": {"neighbours_A": {"Mo": [2.74, 2.74, 2.74, 2.74, 2.74, 2.74, 2.74, 2.75, 3.12, 3.12, 3.12, 3.12, 3.12, 3.12]}, "next_atom_beyond_those_A": 4.45, "Voronoi_volume_A3": 15.7, "from_the_nearest_Mo_site_A": 0.0, "Bader_charge_e": -0.86}, "over_the_lowest_form_eV": {"r²SCAN": 0.0}}], "lowest_form_over_the_lowest_state_of_Ru_here_eV": {"r²SCAN": 0.0, "PBEsol": 0.0, "RPBE": 0.0}}, {"defect": "Ru in place of Mo, with one Mo vacancy", "searched": {"PET-MAD": {"starts": 25, "forms": 5, "paths": 10}, "r²SCAN": {"forms": 2, "paths": 2, "further_tops_looked_at": 1}}, "forms": [{"form": "A", "Ru": {"neighbours_A": {"Mo": [2.69, 2.71, 2.72, 2.72, 2.73, 2.73, 2.73, 3.11, 3.12, 3.12, 3.13, 3.13, 3.13]}, "next_atom_beyond_those_A": 4.44, "Voronoi_volume_A3": 17.0, "from_the_nearest_Mo_site_A": 0.01, "Bader_charge_e": -0.82}, "emptiest_Mo_site_before_it_was_emptied": {"neighbours_A": {"Mo": [2.73, 2.73, 2.73, 2.73, 2.73, 2.73, 2.73, 2.73, 3.15, 3.15, 3.15, 3.15, 3.15, 3.15]}, "next_atom_beyond_those_A": 4.46, "Voronoi_volume_A3": 15.6}, "nearest_atom_to_that_site_now_A": 2.69, "Ru_to_that_A": 2.74, "over_the_lowest_form_eV": {"r²SCAN": 0.0}}, {"form": "B", "Ru": {"neighbours_A": {"Mo": [2.69, 2.69, 2.7, 2.7, 2.77, 2.77, 2.77, 2.77, 3.12, 3.12, 3.12, 3.12, 3.18]}, "next_atom_beyond_those_A": 4.39, "Voronoi_volume_A3": 15.9, "from_the_nearest_Mo_site_A": 0.05, "Bader_charge_e": -0.93}, "emptiest_Mo_site_before_it_was_emptied": {"neighbours_A": {"Mo": [2.73, 2.73, 2.73, 2.73, 2.73, 2.73, 2.73, 2.73, 3.15, 3.15, 3.15, 3.15, 3.15, 3.15]}, "next_atom_beyond_those_A": 4.46, "Voronoi_volume_A3": 15.6}, "nearest_atom_to_that_site_now_A": 2.7, "Ru_to_that_A": 3.1, "over_the_lowest_form_eV": {"r²SCAN": 0.2}}], "lowest_form_over_the_lowest_state_of_Ru_here_eV": {"r²SCAN": 2.68, "PBEsol": 2.62, "RPBE": 2.41}, "main_hops": [{"hop": 1, "between_forms": ["A", "A"], "atoms_that_move_A": [["Ru", 2.75]], "Ru_at_the_top": {"neighbours_A": {"Mo": [2.65, 2.65, 2.65, 2.65, 2.65, 2.65]}, "next_atom_beyond_those_A": 3.34, "Voronoi_volume_A3": 19.0, "Bader_charge_e": -0.61}, "top_over_its_two_ends_eV": {"r²SCAN": [1.16, 1.16]}, "top_over_the_lowest_form_eV": {"r²SCAN": 1.16}}, {"hop": 2, "between_forms": ["A", "B"], "atoms_that_move_A": [["Mo", 2.67]], "Mo_at_the_top": {"neighbours_A": {"Mo": [2.62, 2.63, 2.68, 2.69, 2.72], "Ru": [2.64]}, "next_atom_beyond_those_A": 3.24, "Voronoi_volume_A3": 19.2, "Bader_charge_e": 0.22}, "top_over_its_two_ends_eV": {"r²SCAN": [1.24, 1.05]}, "top_over_the_lowest_form_eV": {"r²SCAN": 1.24}}], "lowest_route_in_any_direction": {"hops_in_a_repeat": 5, "repeat_A": 2.74, "highest_hop": 2, "migration_barrier_eV": {"r²SCAN": 1.24, "PBEsol": 1.13, "RPBE": 1.09}}}, {"defect": "Ru as an interstitial, or on a site beside an interstitial Mo atom", "not_calculated": "The learned potential put this defect's forms, and any routes that it found, over 1 eV above another's."}], "at_the_boundary": [{"defect": "Ru on a site", "searched": {"PET-MAD": {"starts": 28, "forms": 12}, "r²SCAN": {"forms": 7}}, "forms": [{"form": "A", "Ru": {"height_A": 1.23, "neighbours_A": {"Mo": [2.68, 2.68, 2.68, 2.7, 2.71, 2.76, 2.8, 2.84, 3.05, 3.11, 3.11, 3.12, 3.12]}, "next_atom_beyond_those_A": 3.8, "Voronoi_volume_A3": 15.7, "from_the_nearest_Mo_site_A": 0.07, "Bader_charge_e": -0.85}, "over_the_lowest_form_eV": {"r²SCAN": 0.0}}, {"form": "B", "Ru": {"height_A": 1.2, "neighbours_A": {"Mo": [2.67, 2.68, 2.68, 2.7, 2.7, 2.76, 2.79, 2.82, 3.05, 3.12, 3.13, 3.13, 3.16]}, "next_atom_beyond_those_A": 3.86, "Voronoi_volume_A3": 15.7, "from_the_nearest_Mo_site_A": 0.08, "Bader_charge_e": -0.86}, "over_the_lowest_form_eV": {"r²SCAN": 0.01}}, {"form": "C", "Ru": {"height_A": 1.13, "neighbours_A": {"Mo": [2.74, 2.74, 2.75, 2.75, 2.75, 2.76, 2.76, 2.78, 3.13, 3.14, 3.14, 3.15, 3.16, 3.21]}, "next_atom_beyond_those_A": 4.44, "Voronoi_volume_A3": 16.1, "from_the_nearest_Mo_site_A": 0.01, "Bader_charge_e": -0.85}, "over_the_lowest_form_eV": {"r²SCAN": 0.05}}], "lowest_form_over_the_lowest_state_of_Ru_here_eV": {"r²SCAN": 0.0, "PBEsol": 0.0, "RPBE": 0.0}}, {"defect": "Ru in place of Mo, with one Mo vacancy", "searched": {"PET-MAD": {"starts": 292, "forms": 276, "paths": 945}, "r²SCAN": {"forms": 58, "paths": 28, "further_tops_looked_at": 23}}, "forms": [{"form": "A", "Ru": {"height_A": 1.23, "neighbours_A": {"Mo": [2.65, 2.65, 2.68, 2.69, 2.77, 2.77, 2.81, 3.05, 3.06, 3.09, 3.13, 3.13]}, "next_atom_beyond_those_A": 3.79, "Voronoi_volume_A3": 17.1, "from_the_nearest_Mo_site_A": 0.07, "Bader_charge_e": -0.8}, "emptiest_Mo_site_before_it_was_emptied": {"height_A": 1.19, "neighbours_A": {"Mo": [2.7, 2.71, 2.71, 2.71, 2.73, 2.73, 2.74, 2.77, 3.13, 3.14, 3.15, 3.16, 3.22]}, "next_atom_beyond_those_A": 3.79, "Voronoi_volume_A3": 15.8}, "nearest_atom_to_that_site_now_A": 2.53, "Ru_to_that_A": 2.66, "over_the_lowest_form_eV": {"r²SCAN": 0.0}}, {"form": "B", "Ru": {"height_A": 1.23, "neighbours_A": {"Mo": [2.63, 2.64, 2.66, 2.69, 2.76, 2.82, 2.85, 3.0, 3.09, 3.11, 3.14, 3.15]}, "next_atom_beyond_those_A": 3.67, "Voronoi_volume_A3": 17.2, "from_the_nearest_Mo_site_A": 0.1, "Bader_charge_e": -0.78}, "emptiest_Mo_site_before_it_was_emptied": {"height_A": 1.19, "neighbours_A": {"Mo": [2.7, 2.7, 2.71, 2.71, 2.73, 2.73, 2.75, 2.8, 3.12, 3.14, 3.14, 3.15, 3.16]}, "next_atom_beyond_those_A": 3.8, "Voronoi_volume_A3": 15.8}, "nearest_atom_to_that_site_now_A": 2.53, "Ru_to_that_A": 2.65, "over_the_lowest_form_eV": {"r²SCAN": 0.0}}, {"form": "C", "Ru": {"height_A": 1.08, "neighbours_A": {"Mo": [2.68, 2.7, 2.71, 2.73, 2.73, 2.76, 2.77, 3.09, 3.12, 3.15, 3.15, 3.16, 3.19]}, "next_atom_beyond_those_A": 4.39, "Voronoi_volume_A3": 16.9, "from_the_nearest_Mo_site_A": 0.06, "Bader_charge_e": -0.84}, "emptiest_Mo_site_before_it_was_emptied": {"height_A": 1.17, "neighbours_A": {"Mo": [2.7, 2.7, 2.7, 2.71, 2.73, 2.73, 2.74, 2.77, 3.13, 3.14, 3.15, 3.16, 3.22]}, "next_atom_beyond_those_A": 3.8, "Voronoi_volume_A3": 15.8}, "nearest_atom_to_that_site_now_A": 2.51, "Ru_to_that_A": 2.76, "over_the_lowest_form_eV": {"r²SCAN": 0.01}}, {"form": "D", "Ru": {"height_A": 1.22, "neighbours_A": {"Mo": [2.62, 2.65, 2.68, 2.69, 2.7, 2.73, 2.82, 2.83, 3.02, 3.09, 3.1, 3.13]}, "next_atom_beyond_those_A": 3.82, "Voronoi_volume_A3": 15.7, "from_the_nearest_Mo_site_A": 0.08, "Bader_charge_e": -0.93}, "emptiest_Mo_site_before_it_was_emptied": {"height_A": 1.17, "neighbours_A": {"Mo": [2.7, 2.7, 2.7, 2.71, 2.73, 2.73, 2.74, 2.77, 3.13, 3.14, 3.15, 3.16, 3.22]}, "next_atom_beyond_those_A": 3.8, "Voronoi_volume_A3": 15.8}, "nearest_atom_to_that_site_now_A": 2.54, "Ru_to_that_A": 3.14, "over_the_lowest_form_eV": {"r²SCAN": 0.04}}, {"form": "E", "Ru": {"height_A": 1.2, "neighbours_A": {"Mo": [2.62, 2.68, 2.69, 2.7, 2.71, 2.73, 2.8, 3.09, 3.1, 3.11, 3.12, 3.16]}, "next_atom_beyond_those_A": 3.76, "Voronoi_volume_A3": 17.1, "from_the_nearest_Mo_site_A": 0.03, "Bader_charge_e": -0.77}, "emptiest_Mo_site_before_it_was_emptied": {"height_A": 1.19, "neighbours_A": {"Mo": [2.7, 2.7, 2.71, 2.71, 2.73, 2.73, 2.75, 2.8, 3.12, 3.14, 3.14, 3.15, 3.16]}, "next_atom_beyond_those_A": 3.8, "Voronoi_volume_A3": 15.8}, "nearest_atom_to_that_site_now_A": 2.54, "Ru_to_that_A": 2.74, "over_the_lowest_form_eV": {"r²SCAN": 0.1}}, {"form": "F", "Ru": {"height_A": 1.17, "neighbours_A": {"Mo": [2.65, 2.69, 2.69, 2.7, 2.73, 2.73, 2.78, 2.8, 3.08, 3.09, 3.1, 3.15, 3.19]}, "next_atom_beyond_those_A": 3.89, "Voronoi_volume_A3": 15.7, "from_the_nearest_Mo_site_A": 0.02, "Bader_charge_e": -0.9}, "emptiest_Mo_site_before_it_was_emptied": {"height_A": 1.19, "neighbours_A": {"Mo": [2.7, 2.7, 2.71, 2.71, 2.73, 2.73, 2.75, 2.8, 3.12, 3.14, 3.14, 3.15, 3.16]}, "next_atom_beyond_those_A": 3.8, "Voronoi_volume_A3": 15.8}, "nearest_atom_to_that_site_now_A": 2.52, "Ru_to_that_A": 3.8, "over_the_lowest_form_eV": {"r²SCAN": 0.21}}, {"form": "G", "Ru": {"height_A": 1.11, "neighbours_A": {"Mo": [2.66, 2.71, 2.74, 2.75, 2.76, 2.76, 2.76, 3.06, 3.1, 3.15, 3.15, 3.15]}, "next_atom_beyond_those_A": 3.62, "Voronoi_volume_A3": 17.5, "from_the_nearest_Mo_site_A": 0.11, "Bader_charge_e": -0.79}, "emptiest_Mo_site_before_it_was_emptied": {"height_A": 1.17, "neighbours_A": {"Mo": [2.7, 2.7, 2.7, 2.71, 2.73, 2.73, 2.74, 2.77, 3.13, 3.14, 3.15, 3.16, 3.22]}, "next_atom_beyond_those_A": 3.8, "Voronoi_volume_A3": 15.8}, "nearest_atom_to_that_site_now_A": 2.6, "Ru_to_that_A": 2.6, "over_the_lowest_form_eV": {"r²SCAN": 0.4}}, {"form": "H", "Ru": {"height_A": 1.04, "neighbours_A": {"Mo": [2.65, 2.66, 2.73, 2.75, 2.77, 2.78, 2.78, 3.12, 3.13, 3.16, 3.16, 3.18]}, "next_atom_beyond_those_A": 3.71, "Voronoi_volume_A3": 17.7, "from_the_nearest_Mo_site_A": 0.14, "Bader_charge_e": -0.78}, "emptiest_Mo_site_before_it_was_emptied": {"height_A": 1.19, "neighbours_A": {"Mo": [2.7, 2.7, 2.71, 2.71, 2.73, 2.73, 2.75, 2.8, 3.12, 3.14, 3.14, 3.15, 3.16]}, "next_atom_beyond_those_A": 3.8, "Voronoi_volume_A3": 15.8}, "nearest_atom_to_that_site_now_A": 2.57, "Ru_to_that_A": 2.57, "over_the_lowest_form_eV": {"r²SCAN": 0.44}}], "lowest_form_over_the_lowest_state_of_Ru_here_eV": {"r²SCAN": 2.47, "PBEsol": 2.46, "RPBE": 2.24}, "main_hops": [{"hop": 1, "between_forms": ["B", "one that isn't listed"], "atoms_that_move_A": [["Mo", 2.6]], "Mo_at_the_top": {"height_A": 1.16, "neighbours_A": {"Mo": [2.64, 2.66, 2.66, 2.7, 2.72, 2.73]}, "next_atom_beyond_those_A": 3.12, "Voronoi_volume_A3": 18.8, "Bader_charge_e": 0.1}, "top_over_the_lowest_form_eV": {"r²SCAN": 0.95}}, {"hop": 2, "between_forms": ["one that isn't listed", "A"], "atoms_that_move_A": [["Mo", 2.63]], "Mo_at_the_top": {"height_A": 1.11, "neighbours_A": {"Mo": [2.59, 2.63, 2.69, 2.82, 2.84, 2.84, 2.97, 3.13], "Ru": [2.92]}, "next_atom_beyond_those_A": 3.48, "Voronoi_volume_A3": 18.6, "Bader_charge_e": 0.12}, "top_over_the_lowest_form_eV": {"r²SCAN": 0.96}}, {"hop": 3, "between_forms": ["one that isn't listed", "E"], "atoms_that_move_A": [["Mo", 2.58]], "Mo_at_the_top": {"height_A": 1.2, "neighbours_A": {"Mo": [2.6, 2.64, 2.68, 2.72, 2.79, 3.06, 3.12, 3.14], "Ru": [2.74]}, "next_atom_beyond_those_A": 3.54, "Voronoi_volume_A3": 18.7, "Bader_charge_e": 0.17}, "top_over_the_lowest_form_eV": {"r²SCAN": 0.97}}, {"hop": 4, "between_forms": ["B", "E"], "atoms_that_move_A": [["Ru", 2.66]], "Ru_at_the_top": {"height_A": 1.1, "neighbours_A": {"Mo": [2.58, 2.62, 2.63, 2.79, 2.79, 2.82, 2.95, 2.95, 3.09]}, "next_atom_beyond_those_A": 3.5, "Voronoi_volume_A3": 18.4, "Bader_charge_e": -0.67}, "top_over_its_two_ends_eV": {"r²SCAN": [0.99, 0.9]}, "top_over_the_lowest_form_eV": {"r²SCAN": 1.0}}, {"hop": 5, "between_forms": ["H", "G"], "atoms_that_move_A": [["Ru", 2.47]], "Ru_at_the_top": {"height_A": 0.06, "neighbours_A": {"Mo": [2.57, 2.59, 2.69, 2.75, 2.75, 2.78]}, "next_atom_beyond_those_A": 3.28, "Voronoi_volume_A3": 19.3, "Bader_charge_e": -0.59}, "top_over_its_two_ends_eV": {"r²SCAN": [0.68, 0.73]}, "top_over_the_lowest_form_eV": {"r²SCAN": 1.13}}, {"hop": 6, "between_forms": ["one that isn't listed", "one that isn't listed"], "atoms_that_move_A": [["Ru", 2.47], ["Mo", 1.25]], "Ru_at_the_top": {"height_A": 0.13, "neighbours_A": {"Mo": [2.58, 2.58, 2.67, 2.75, 2.75, 2.8]}, "next_atom_beyond_those_A": 3.26, "Voronoi_volume_A3": 19.3, "Bader_charge_e": -0.59}, "top_over_the_lowest_form_eV": {"r²SCAN": 1.14}}, {"hop": 7, "between_forms": ["one that isn't listed", "one that isn't listed"], "atoms_that_move_A": [["Mo", 2.67]], "Mo_at_the_top": {"height_A": 0.98, "neighbours_A": {"Mo": [2.56, 2.65, 2.73, 2.83, 2.86, 2.91, 3.04, 3.17], "Ru": [2.76]}, "next_atom_beyond_those_A": 3.51, "Voronoi_volume_A3": 18.9, "Bader_charge_e": 0.16}, "top_over_the_lowest_form_eV": {"r²SCAN": 1.19}}, {"hop": 8, "between_forms": ["H", "F"], "atoms_that_move_A": [["Mo", 2.67]], "Mo_at_the_top": {"height_A": 1.02, "neighbours_A": {"Mo": [2.56, 2.65, 2.73, 2.81, 2.86, 2.9, 3.06, 3.19], "Ru": [2.76]}, "next_atom_beyond_those_A": 3.51, "Voronoi_volume_A3": 18.9, "Bader_charge_e": 0.16}, "top_over_its_two_ends_eV": {"r²SCAN": [0.78, 1.01]}, "top_over_the_lowest_form_eV": {"r²SCAN": 1.22}}], "lowest_route_along_[1-12]": {"hops_in_a_repeat": 21, "repeat_A": {"[1-12]": 7.72, "[1-1-1]": 0.0}, "highest_hop": 8, "migration_barrier_eV": {"r²SCAN": 1.22, "PBEsol": 1.15, "RPBE": 1.1}}, "lowest_route_along_[1-1-1]": {"hops_in_a_repeat": 5, "repeat_A": {"[1-12]": 0.0, "[1-1-1]": 2.73}, "highest_hop": 4, "migration_barrier_eV": {"r²SCAN": 1.0, "PBEsol": 0.91, "RPBE": 0.85}}}, {"defect": "Ru as an interstitial, or on a site beside an interstitial Mo atom", "not_calculated": "The learned potential put this defect's forms, and any routes that it found, over 1 eV above another's."}], "result": {"in the perfect crystal": {"carried_in_r²SCAN_by": "Ru in place of Mo, with one Mo vacancy", "activation_energy_eV": {"r²SCAN": 3.93, "PBEsol": 3.76, "RPBE": 3.5}}, "along [1-12]": {"carried_in_r²SCAN_by": "Ru in place of Mo, with one Mo vacancy", "activation_energy_eV": {"r²SCAN": 3.7, "PBEsol": 3.61, "RPBE": 3.35}}, "along [1-1-1]": {"carried_in_r²SCAN_by": "Ru in place of Mo, with one Mo vacancy", "activation_energy_eV": {"r²SCAN": 3.47, "PBEsol": 3.37, "RPBE": 3.1}}, "segregation_energy_eV_negative_if_bound": {"r²SCAN": -0.41, "PBEsol": -0.39, "RPBE": -0.39}, "easiest_top_over_the_lowest_state_in_the_perfect_crystal_eV": {"r²SCAN": 3.06, "PBEsol": 2.98, "RPBE": 2.71}, "easiest_direction_less_the_perfect_crystal_eV": {"r²SCAN": -0.45, "PBEsol": -0.39, "RPBE": -0.4}, "agreement": "The methods agree on the sign. In r²SCAN, PBEsol and RPBE the activation energy is lower along the boundary. They span 0.06 eV, or 13% of the largest.", "with_the_segregation_energy_counted": {"about": "That difference plus the segregation energy is the change in the activation energy of the flux of Ru, while it's dilute and in equilibrium with the perfect crystal. A strongly bound one soon fills its sites, and then gains less.", "easiest_direction_less_the_perfect_crystal_eV": {"r²SCAN": -0.87, "PBEsol": -0.78, "RPBE": -0.79}, "agreement": "The methods agree on the sign. In r²SCAN, PBEsol and RPBE that flux has a lower activation energy along the boundary. They span 0.09 eV, or 10% of the largest."}, "log10_rates": {"about": "The common logarithm of (kT/h) exp(−E/kT), per second, with that activation energy as E. The prefactor is assumed, and entropies and correlation are left out, so it may be off by a few powers of ten.", "at_100_C": {"easiest direction": {"r²SCAN": -34.0, "PBEsol": -32.6, "RPBE": -29.0, "spread": 5.0}, "perfect crystal": {"r²SCAN": -40.2, "PBEsol": -37.9, "RPBE": -34.4, "spread": 5.8}}, "at_400_C": {"easiest direction": {"r²SCAN": -12.8, "PBEsol": -12.1, "RPBE": -10.1, "spread": 2.7}, "perfect crystal": {"r²SCAN": -16.3, "PBEsol": -15.0, "RPBE": -13.1, "spread": 3.2}}}}, "structures": {"of": "Ru in place of Mo, with one Mo vacancy, at the boundary, relaxed in r²SCAN", "cell_A": [[7.7178, 5.4573, 0.0], [-7.7178, 5.4573, 0.0], [-1.2939, -1.0299, 29.1011]], "boundary_at_z_A": 14.55, "symbols": "Mo Mo Mo Mo Mo Mo Mo Mo Mo Mo Mo Mo Mo Mo Mo Mo Mo Mo Mo Mo Mo Mo Mo Mo Mo Mo Mo Mo Mo Mo Mo Mo Mo Mo Mo Mo Mo Mo Mo Mo Mo Mo Mo Mo Mo Mo Mo Mo Mo Mo Mo Mo Mo Mo Mo Mo Mo Mo Mo Mo Mo Mo Mo Mo Mo Mo Mo Mo Mo Mo Mo Mo Mo Mo Mo Mo Mo Mo Mo Mo Mo Mo Mo Mo Mo Mo Mo Mo Mo Mo Mo Mo Mo Mo Mo Mo Mo Mo Mo Mo Mo Mo Mo Mo Mo Mo Mo Mo Mo Mo Mo Mo Mo Mo Mo Mo Mo Mo Mo Mo Mo Mo Mo Mo Mo Mo Mo Mo Mo Mo Mo Mo Mo Mo Mo Mo Mo Mo Mo Mo Mo Mo Mo Mo Mo Mo Mo Mo Mo Mo Mo Mo Mo Mo Ru", "lowest_form_A": [[3.86, 1.38, 0.01], [6.44, 2.28, 0.08], [1.28, 0.44, 0.08], [3.84, 1.32, 26.81], [1.29, -0.52, 26.82], [6.42, 0.38, 26.88], [3.86, 4.11, 0.01], [6.44, 5.01, 0.08], [1.28, 3.16, 0.08], [3.84, 4.05, 26.81], [1.29, 2.2, 26.82], [6.42, 3.11, 26.88], [3.86, 6.83, 0.01], [6.44, 7.74, 0.08], [1.28, 5.89, 0.08], [3.84, 6.77, 26.81], [1.29, 4.93, 26.82], [6.42, 5.84, 26.88], [3.86, 9.56, 0.01], [6.44, 10.47, 0.08], [1.28, 8.62, 0.08], [3.84, 9.5, 26.81], [1.29, 7.66, 26.82], [6.42, 8.56, 26.88], [5.14, 0.46, 2.28], [2.57, 2.28, 2.28], [-0.0, 1.37, 2.29], [3.85, 1.37, 4.51], [1.28, 0.46, 4.51], [6.42, 2.28, 4.51], [5.13, 0.46, 6.75], [-0.01, 1.37, 6.75], [2.56, 2.28, 6.75], [1.27, 0.46, 8.98], [6.41, 2.28, 8.99], [3.84, 1.37, 8.99], [-0.02, 1.38, 11.19], [2.55, 2.29, 11.22], [5.12, 0.46, 11.25], [6.36, -0.42, 13.53], [1.28, 0.46, 13.44], [3.81, 1.39, 13.47], [0.03, 1.32, 15.67], [6.43, 0.37, 17.92], [1.28, -0.52, 17.94], [3.89, 1.26, 17.91], [-0.0, 1.3, 20.14], [2.57, 0.39, 20.15], [5.15, -0.52, 20.14], [1.29, -0.53, 22.38], [3.86, 1.3, 22.38], [6.43, 0.38, 22.38], [2.57, 0.39, 24.6], [-0.0, 1.3, 24.61], [5.14, -0.52, 24.61], [5.14, 3.18, 2.28], [2.57, 5.01, 2.28], [-0.0, 4.09, 2.29], [3.85, 4.1, 4.51], [1.28, 3.19, 4.51], [6.42, 5.01, 4.51], [5.13, 3.19, 6.75], [-0.01, 4.1, 6.75], [2.56, 5.01, 6.75], [1.27, 3.2, 8.98], [6.42, 5.02, 8.98], [3.84, 4.1, 8.98], [-0.04, 4.11, 11.21], [2.55, 5.02, 11.21], [5.12, 3.2, 11.2], [6.41, 2.31, 13.42], [1.24, 3.2, 13.41], [3.85, 4.1, 13.46], [-0.01, 4.05, 15.66], [5.12, 2.14, 15.75], [2.6, 3.1, 15.74], [6.43, 3.1, 17.92], [1.3, 2.2, 17.92], [3.86, 4.02, 17.93], [0.01, 4.01, 20.14], [2.58, 3.1, 20.14], [5.15, 2.21, 20.15], [1.28, 2.2, 22.38], [3.86, 4.03, 22.38], [6.44, 3.11, 22.38], [2.57, 3.12, 24.6], [-0.0, 4.03, 24.61], [5.14, 2.2, 24.61], [5.14, 5.91, 2.28], [2.57, 7.74, 2.28], [-0.0, 6.82, 2.29], [3.85, 6.83, 4.51], [1.28, 5.91, 4.51], [6.42, 7.74, 4.51], [5.13, 5.92, 6.75], [-0.01, 6.83, 6.75], [2.56, 7.74, 6.75], [1.27, 5.92, 8.98], [6.42, 7.75, 8.98], [3.84, 6.84, 8.99], [-0.04, 6.82, 11.22], [2.56, 7.75, 11.21], [5.13, 5.92, 11.2], [6.44, 5.04, 13.39], [1.24, 5.92, 13.39], [3.85, 6.82, 13.47], [0.01, 6.76, 15.71], [5.15, 4.93, 15.73], [2.58, 5.83, 15.74], [6.44, 5.83, 17.92], [1.29, 4.93, 17.93], [3.87, 6.75, 17.93], [-0.0, 6.75, 20.14], [2.57, 5.84, 20.14], [5.15, 4.94, 20.15], [1.28, 4.93, 22.38], [3.86, 6.76, 22.38], [6.43, 5.84, 22.39], [2.57, 5.85, 24.6], [-0.0, 6.76, 24.61], [5.14, 4.93, 24.61], [5.14, 8.64, 2.28], [2.57, 10.47, 2.28], [-0.0, 9.55, 2.29], [3.85, 9.56, 4.51], [1.28, 8.64, 4.51], [6.42, 10.47, 4.51], [5.13, 8.65, 6.75], [-0.01, 9.56, 6.75], [2.56, 10.47, 6.75], [1.27, 8.65, 8.98], [6.41, 10.47, 8.99], [3.84, 9.56, 8.99], [-0.01, 9.57, 11.2], [2.56, 10.48, 11.23], [5.12, 8.66, 11.23], [6.43, 7.76, 13.41], [1.26, 8.62, 13.39], [3.83, 9.57, 13.53], [0.01, 9.51, 15.68], [5.12, 7.71, 15.76], [2.61, 8.59, 15.76], [6.42, 8.58, 17.9], [1.29, 7.68, 17.93], [3.87, 9.49, 17.93], [-0.0, 9.48, 20.15], [2.58, 8.57, 20.14], [5.15, 7.67, 20.15], [1.28, 7.66, 22.39], [3.86, 9.49, 22.38], [6.43, 8.57, 22.39], [2.57, 8.58, 24.6], [-0.01, 9.49, 24.61], [5.14, 7.66, 24.61], [2.61, 0.33, 15.78]], "top_of_the_easiest_route_A": [[3.86, 1.38, 0.01], [6.44, 2.28, 0.08], [1.28, 0.44, 0.08], [3.84, 1.32, 26.81], [1.29, -0.52, 26.82], [6.42, 0.38, 26.88], [3.86, 4.11, 0.01], [6.44, 5.01, 0.08], [1.28, 3.16, 0.08], [3.84, 4.05, 26.81], [1.29, 2.2, 26.82], [6.42, 3.11, 26.88], [3.86, 6.83, 0.01], [6.44, 7.74, 0.08], [1.28, 5.89, 0.08], [3.84, 6.77, 26.81], [1.29, 4.93, 26.82], [6.42, 5.84, 26.88], [3.86, 9.56, 0.01], [6.44, 10.47, 0.08], [1.28, 8.62, 0.08], [3.84, 9.5, 26.81], [1.29, 7.66, 26.82], [6.42, 8.56, 26.88], [5.15, 0.41, 2.28], [2.58, 2.24, 2.28], [0.01, 1.32, 2.29], [3.88, 1.29, 4.51], [1.3, 0.38, 4.52], [6.45, 2.2, 4.52], [5.17, 0.35, 6.75], [0.03, 1.25, 6.75], [2.6, 2.16, 6.75], [1.32, 0.31, 8.99], [6.46, 2.13, 8.99], [3.89, 1.22, 9.0], [0.04, 1.19, 11.21], [2.62, 2.09, 11.24], [5.17, 0.27, 11.23], [6.46, -0.66, 13.43], [1.37, 0.24, 13.52], [3.86, 1.16, 13.53], [0.11, 1.33, 15.68], [5.16, -0.22, 15.73], [6.47, 0.53, 17.94], [1.3, -0.37, 17.93], [3.87, 1.43, 17.92], [0.02, 1.41, 20.14], [2.59, 0.5, 20.15], [5.18, -0.41, 20.15], [1.3, -0.44, 22.38], [3.87, 1.38, 22.38], [6.44, 0.47, 22.38], [2.58, 0.43, 24.6], [0.0, 1.34, 24.61], [5.15, -0.48, 24.61], [5.15, 3.14, 2.28], [2.58, 4.97, 2.28], [0.01, 4.05, 2.29], [3.88, 4.02, 4.51], [1.3, 3.11, 4.51], [6.45, 4.93, 4.52], [5.17, 3.07, 6.75], [0.02, 3.98, 6.75], [2.6, 4.89, 6.75], [1.32, 3.04, 8.98], [6.46, 4.86, 8.99], [3.89, 3.95, 8.99], [0.03, 3.92, 11.2], [2.61, 4.83, 11.19], [5.18, 3.0, 11.23], [6.47, 2.07, 13.43], [1.32, 2.96, 13.39], [3.89, 3.91, 13.45], [0.05, 4.11, 15.7], [5.15, 2.43, 15.77], [2.61, 3.28, 15.74], [6.45, 3.26, 17.94], [1.34, 2.34, 17.92], [3.88, 4.18, 17.93], [0.03, 4.13, 20.14], [2.59, 3.23, 20.15], [5.16, 2.32, 20.14], [1.29, 2.28, 22.38], [3.87, 4.11, 22.38], [6.44, 3.2, 22.39], [2.58, 3.16, 24.6], [0.0, 4.07, 24.61], [5.15, 2.25, 24.61], [5.15, 5.87, 2.28], [2.58, 7.7, 2.28], [0.01, 6.78, 2.29], [3.88, 6.75, 4.51], [1.3, 5.84, 4.51], [6.44, 7.66, 4.51], [5.17, 5.8, 6.75], [0.02, 6.72, 6.75], [2.6, 7.62, 6.75], [1.32, 5.77, 8.98], [6.46, 7.59, 8.98], [3.89, 6.68, 8.98], [0.04, 6.64, 11.22], [2.61, 7.56, 11.21], [5.19, 5.74, 11.21], [6.51, 4.79, 13.41], [1.33, 5.68, 13.41], [3.92, 6.63, 13.39], [0.04, 6.86, 15.72], [5.16, 5.19, 15.72], [2.62, 6.04, 15.72], [6.46, 5.99, 17.92], [1.32, 5.09, 17.93], [3.87, 6.94, 17.91], [0.02, 6.87, 20.14], [2.59, 5.96, 20.15], [5.16, 5.06, 20.13], [1.29, 5.01, 22.38], [3.87, 6.83, 22.38], [6.44, 5.92, 22.38], [2.58, 5.89, 24.6], [0.0, 6.8, 24.61], [5.15, 4.98, 24.61], [5.15, 8.6, 2.28], [2.58, 10.42, 2.28], [0.01, 9.51, 2.29], [3.88, 9.48, 4.51], [1.3, 8.56, 4.51], [6.45, 10.39, 4.51], [5.17, 8.53, 6.75], [0.02, 9.44, 6.75], [2.6, 10.35, 6.75], [1.32, 8.5, 8.99], [6.46, 10.32, 8.98], [3.89, 9.41, 8.99], [0.06, 9.38, 11.23], [2.61, 10.28, 11.25], [5.19, 8.46, 11.2], [6.49, 7.51, 13.46], [1.34, 8.37, 13.47], [3.9, 9.32, 13.42], [-0.01, 9.56, 15.7], [5.11, 7.95, 15.72], [6.46, 8.71, 17.9], [1.34, 7.83, 17.89], [3.89, 9.65, 17.95], [0.02, 9.59, 20.14], [2.59, 8.69, 20.15], [5.17, 7.79, 20.15], [1.29, 7.74, 22.38], [3.87, 9.56, 22.38], [6.44, 8.65, 22.39], [2.58, 8.62, 24.6], [0.0, 9.53, 24.61], [5.15, 7.7, 24.61], [2.62, -1.38, 15.65]]}, "run_times": ["search for forms and paths on the learned potential PET-MAD, 21 runs (127 to 156 atoms): 3 to 2,241 s each on 8 vCPUs (AMD EPYC, AMD EPYC 9755).", "search for forms and paths on the learned potential PET-MAD, 2 runs (155 to 157 atoms): 2,009 to 9,555 s each on 16 vCPUs (AMD EPYC 9755).", "force constants on the learned potential PET-MAD, from which DFT's optimiser starts, 23 runs (155 to 156 atoms): 61 to 377 s each on 8 vCPUs (AMD EPYC 9755).", "r²SCAN relaxations of forms, paths and saddles in the DFT code, 27 runs (155 to 156 atoms): 18 to 209 s each on one H100.", "r²SCAN single point, with a search for lower electronic states, in the DFT code, 24 runs (127 to 156 atoms): 34 to 85 s each on one H100.", "PBEsol stresses of the perfect crystal, for its lattice, in the DFT code (1 atoms): 5 s on 16 vCPUs (AMD EPYC).", "PBEsol single point, with a search for lower electronic states, in the DFT code, 12 runs (127 to 156 atoms): 24 to 35 s each on one H100.", "RPBE stresses of the perfect crystal, for its lattice, in the DFT code (1 atoms): 4 s on 16 vCPUs (AMD EPYC).", "RPBE single point, with a search for lower electronic states, in the DFT code, 12 runs (127 to 156 atoms): 18 to 33 s each on one H100.", "r²SCAN single point, with a search for lower electronic states, in the DFT code (156 atoms): 59 s on one H200.", "r²SCAN relaxations of forms, paths and saddles in the DFT code, 6 runs (127 to 128 atoms): 231 to 1,369 s each on 8 vCPUs (AMD EPYC 9755).", "r²SCAN single point, with a search for lower electronic states, in the DFT code (128 atoms): 265 s on 16 vCPUs (AMD EPYC).", "PBEsol single point, with a search for lower electronic states, in the DFT code (128 atoms): 26 s on one H200.", "RPBE single point, with a search for lower electronic states, in the DFT code (128 atoms): 15 s on one H200."]}